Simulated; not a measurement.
{"formula": "Cu2ZnSiSeS3", "space_group": "Cm", "property": "relaxed structure and formation energy", "method": {"name": "r²SCAN", "program": "dft", "known_error": "On compounds other than oxides and halides in our tests, it missed measured formation enthalpies by 0.06 eV per atom and volumes by 1.6% on average. Its competing phases and elements may have used one too. Put on one zero, their energies agreed within 0.13 meV per atom in nine of ten, but about one magnetic run in fifty ended in another state."}, "notes": ["A learned potential took the relaxation's first steps, and DFT finished it. No distortion of lower symmetry was looked for, except any that an order of spins or orbitals brings, so the crystal may be unstable against one.", "The hull is built from a list of measured and predicted phases of these elements, in the same method. Most of those were relaxed by a learned potential and then loosely by DFT, which in a few left the potential's cell as it was.", "In our tests the cohesive energies of 22 transition metals missed by 0.4 eV per atom on average, and a compound carries its elements' errors in proportion.", "A label such as S1 counts that element's sites, in the structure's order.", "The formation energy is relative to fcc Cu, hcp Zn, diamond Si, trigonal Se and orthorhombic S₈.", "Our list of phases has no other structure of this formula, so none was compared.", "r²SCAN puts Cu's and Ag's filled d levels too high, so such a compound's gap is typically 0.6 to 1.1 eV too narrow, and can close."], "values": {"formation_energy_eV_per_atom": -0.623, "energy_above_hull_meV_per_atom": 10, "cohesive_energy_eV_per_atom": 3.79, "band_gap_eV": 1.44, "gap_is_direct": true, "least_direct_gap_eV": 1.44, "density_g_per_cm3": 4.41, "volume_Å3_per_atom": 18.64, "magnetic_order": "none", "dimensions_of_bonding": 3, "is_polar": true, "nearest_neighbours_Å": {"Si–S": 2.15, "Cu–S": 2.28, "Si–Se": 2.29, "Zn–S": 2.35}, "neighbours": {"Cu": "3 S at 2.28 Å and 1 Se at 2.42 Å [CuS₃Se tetrahedron, angles 105 to 114°]", "Zn": "3 S (1 at 2.35 and 2 at 2.37 Å) and 1 Se at 2.45 Å [ZnS₃Se tetrahedron, angles 107 to 114°]", "Si": "3 S (1 at 2.15 and 2 at 2.16 Å) and 1 Se at 2.29 Å [SiS₃Se tetrahedron]", "Se": "1 Si at 2.29 Å, 2 Cu at 2.42 Å and 1 Zn at 2.45 Å", "S1": "1 Si at 2.15 Å, 2 Cu at 2.28 Å and 1 Zn at 2.35 Å", "S2": "1 Si at 2.16 Å, 2 Cu at 2.28 Å and 1 Zn at 2.37 Å"}, "shortest_distances_of_other_pairs_Å": {"Cu–Cu": 3.49, "Cu–Si": 3.64, "Cu–Zn": 3.65, "Zn–Si": 3.67}, "lowest_mixture_of_other_formulas": [{"formula": "Cu2ZnSiS4", "space_group": "Pc", "share_of_atoms": 0.75, "formation_energy_eV_per_atom": -0.68, "structure_is_from": "the Materials Project"}, {"formula": "Cu3SiSe4", "space_group": "I-42m", "share_of_atoms": 0.143, "formation_energy_eV_per_atom": -0.36, "structure_is_from": "OQMD"}, {"formula": "ZnSe", "space_group": "F-43m", "share_of_atoms": 0.062, "formation_energy_eV_per_atom": -0.851, "structure_is_from": "the Materials Project"}, {"formula": "SiSe2", "space_group": "P2_1/c", "share_of_atoms": 0.034, "formation_energy_eV_per_atom": -0.526, "structure_is_by_analogy": true}, {"formula": "Cu4Si", "space_group": "P2_13", "share_of_atoms": 0.011, "formation_energy_eV_per_atom": -0.081, "structure_is_from": "our own calculations"}], "energy_above_that_mixture_meV_per_atom": 10}, "structure": {"cell": {"a": 7.52, "b": 7.457, "c": 6.494, "beta": 125}, "sites": [["Cu", "4b", 0, 0.2341, 0], ["Zn", "2a", 0.4942, 0, 0.4802], ["Si", "2a", 0.9834, 0, 0.4815], ["Se", "2a", 0.3543, 0, 0.7406], ["S", "2a", 0.8759, 0, 0.7255], ["S", "4b", 0.3677, 0.2673, 0.2394]], "relaxed_in": "r²SCAN", "before_relaxation": {"source": "a calculated one from the Open Quantum Materials Database", "space_group": "Cm", "cell": {"a": 7.565, "b": 7.5, "c": 6.514, "beta": 125.09}, "sites": [["Cu", "4b", 0, 0.2349, 0], ["Zn", "2a", 0.4965, 0, 0.4796], ["Si", "2a", 0.9836, 0, 0.4808], ["Se", "2a", 0.3552, 0, 0.7404], ["S", "2a", 0.8772, 0, 0.7257], ["S", "4b", 0.3667, 0.2673, 0.2379]]}}, "notes_on_the_results": {"notes": ["Through its 1 Se and 3 S, Cu shares corners with 4 Cu (Cu–S/Se–Cu 100 to 112°), 4 Zn and 4 Si. Through its 1 Se and 3 S, Zn shares corners with 8 Cu and 4 Si. Through its 1 Se and 3 S, Si shares corners with 8 Cu and 4 Zn.", "The SiSe₂ in the mixture lies 9 meV per atom below a measured form, which is in space group Ibam (COD 2107125).", "No moments survive from a start with parallel spins.", "The band gap is direct, at Γ."]}, "run_times": {"relaxation_and_ground_state": ["The learned potential PET-MAD, first guess at the structure, which DFT may not use (8 atoms): 11 s on 4 vCPUs (AMD EPYC).", "r²SCAN single point, 2 runs (8 atoms): 10 s (245 k-points) and 14 s (75 k-points, spin-polarised) on 4 vCPUs.", "r²SCAN relaxation (8 atoms, 75 k-points, 6 steps): 25 s on 4 vCPUs (Intel Xeon Platinum 8259CL).", "r²SCAN single point with band energies, 2 runs (8 atoms, 75 k-points): 14 s (bands at 144 k-points) and 22 s (bands at 5 k-points) on 4 vCPUs.", "Together these used 6.4 vCPU-minutes."]}}